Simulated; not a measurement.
{"formula": "Ti2MoGa", "space_group": "P4/mmm", "property": "Bader charges", "method": {"name": "r²SCAN, with Bader's analysis of the density", "program": "our DFT code", "known_error": "In our tests on over 100 crystals, our DFT code's and VASP's mean charges of an element differed by 0.01 e in the median, and by about 0.3 e at most, in perchlorates, where our DFT code's match a calculation with all the electrons."}, "notes": ["A Bader charge is not an oxidation state: in a salt it's usually smaller, and in an alloy it also counts how the atoms share the space.", "Our own script averages the atoms' charges, and gives any maximum of the density on a bond between two like atoms of a non-metal or metalloid to those atoms.", "Electrons between the atoms, as in an electride, count as an atom's unless the density has a maximum there."], "structure": {"cell": {"a": 3.248, "c": 5.969}, "sites": [["Ti", "2g", 0, 0, 0.24], ["Mo", "1c", 0.5, 0.5, 0], ["Ga", "1d", 0.5, 0.5, 0.5]], "relaxed_in": "r²SCAN", "starting_structure": "a calculated one from the Open Quantum Materials Database"}, "values": {"mean_charges_e": {"Ti": 1.13, "Mo": -1.16, "Ga": -1.09}, "mean_basin_volumes_Å3": {"Ti": 10.9, "Mo": 21.1, "Ga": 20.0}}, "ground_state": {"method": "r²SCAN", "program": "our DFT code", "energy_above_hull_meV_per_atom": 11, "magnetic_order": "none"}, "notes_on_the_results": {"notes": ["The remaining notes are on the crystal's structure and ground state.", "The crystal lies 11 meV per atom above another structure of this formula, one from our own calculations in space group Cmcm."]}, "run_times": {"this_property": ["Our DFT code, r²SCAN single point with Bader charges (4 atoms, 3,200 k-points): 21 s on 4 vCPUs (AMD EPYC)."]}}